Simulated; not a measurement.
{"formula": "C6H8O6", "space_group": "P2_1", "property": "effective masses", "method": {"name": "r²SCAN+rVV10 without spin–orbit coupling or phonons, as the bare bands' conductivity masses, averaged over each edge's carriers at 300 K", "program": "The DFT code and BoltzTraP2 26.3.1"}, "notes": ["A carrier's mass is the harmonic mean over directions.", "The distance to the next band is the least at one k-point, among the states within 0.1 eV of the edge.", "Values are capped at 50 mₑ. A heavier mass is only rough, and the interpolation's noise can make it far too light.", "Coordinates of k are in the reciprocal axes of the conventional cell.", "The remaining notes are on the crystal's structure and ground state.", "In a crystal of molecules, the gap in r²SCAN+rVV10 was typically 35 to 45% narrower than by G₀W₀ in our tests."], "structure": {"cell": {"a": 6.442, "b": 7.304, "c": 6.661, "beta": 93.46}, "sites": [["C", "2a", 0.0859, 0, 0.2866], ["C", "2a", 0.1731, 0.9435, 0.4955], ["C", "2a", 0.2675, 0.5829, 0.2202], ["C", "2a", 0.3502, 0.816, 0.444], ["C", "2a", 0.3943, 0.7155, 0.1012], ["C", "2a", 0.4143, 0.8844, 0.2384], ["H", "2a", 0.0046, 0.1306, 0.2783], ["H", "2a", 0.0554, 0.8738, 0.5789], ["H", "2a", 0.1097, 0.3941, 0.9194], ["H", "2a", 0.1582, 0.1749, 0.6485], ["H", "2a", 0.2195, 0.8582, 0.9188], ["H", "2a", 0.4327, 0.4478, 0.7572], ["H", "2a", 0.4741, 0.8085, 0.5616], ["H", "2a", 0.4536, 0.1519, 0.9125], ["O", "2a", 0.042, 0.3564, 0.789], ["O", "2a", 0.1777, 0.4455, 0.1599], ["O", "2a", 0.2643, 0.0203, 0.1729], ["O", "2a", 0.2642, 0.0913, 0.6035], ["O", "2a", 0.2673, 0.632, 0.4128], ["O", "2a", 0.3065, 0.7504, 0.9074]], "relaxed_in": "r²SCAN+rVV10", "starting_structure": "a measured one from the Crystallography Open Database"}, "values": {"electron_mass_mₑ": 4.9, "electron_masses_by_direction_mₑ": {"along b": 2.7, "at 7° from the normal to the ab plane": 6.8, "at 7° from a": 9.4}, "electron_density_of_states_mass_mₑ": 4.9, "effective_density_of_conduction_states_at_300_K_per_cm3": 2.7e+20, "conduction_bottom_at": "zone-boundary point k = (0.5, 0, 0)", "distance_to_the_next_conduction_band_eV": 0.12, "hole_mass_mₑ": 9.0, "hole_masses_by_direction_mₑ": {"along b": 3.8, "at 14° from the normal to the ab plane": 19, "at 14° from a": "over 50"}, "hole_density_of_states_mass_mₑ": 11, "effective_density_of_valence_states_at_300_K_per_cm3": 8.6e+20, "valence_top_at": "near k = (0.45, 0, −0.34)", "distance_to_the_next_valence_band_eV": 0.02}, "ground_state": {"method": "r²SCAN+rVV10", "program": "dft", "energy_above_hull_meV_per_atom": 219, "magnetic_order": "none"}, "notes_on_the_results": {"notes": ["Holes, whose edge lies at a point near k = (0.45, 0, −0.34): 3.80 mₑ along b, 18.9 at 14° from the normal to the ab plane and 64 at 14° from a, with a harmonic mean of 9.04. Their density-of-states mass, with all bands and valleys, is 10.5 mₑ. At the edge's own wavevector, the next band lies 0.11 eV lower. Among the states within 0.1 eV of the edge, that vertical distance falls to about 0.02 eV."], "on_the_method": {"known_error": "We have no test on crystals of molecules or on bands as narrow as its electrons' and holes', whose masses depend strongly on the functional, and whose real carriers often hop as small polarons."}}, "run_times": {"this_property": ["r²SCAN+rVV10 single point with band energies, 6 runs (40 atoms, 36 k-points): from 6 s (bands at 1 k-point) to 40 s (bands at 320 k-points) on 16 vCPUs (AMD EPYC), summing to 2.1 min.", "BoltzTraP2, band interpolation and Boltzmann transport (40 atoms, 6 bands, 349 irreducible k-points): 5 s on 4 vCPUs (AMD EPYC).", "Together these used 35 vCPU-minutes."]}}